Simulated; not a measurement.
{"formula": "Zr3O3N2", "space_group": "Cm", "property": "lattice thermal conductivity", "of": {"temperature_K": 300}, "method": {"name": "the phonons' Boltzmann equation with three-phonon, four-phonon and isotope scattering, and wave-like tunnelling between branches, on forces from r²SCAN", "program": "The DFT code, phono3py 4.13 and FourPhonon 1.3, with our own scripts for the force constants", "known_error": "In our test of r²SCAN near 300 K on 44 crystals that are bonded in three dimensions, it lay typically 13% above single crystals' measured values and 50% above polycrystals', and one in ten was off by a factor of 2."}, "notes": ["The conductivity is a mean over directions, for the perfect lattice as it is at 0 K, whether or not that survives to this temperature.", "The force constants were fitted to the forces in 142 randomly displaced supercells, with Born charges found by perturbation theory with r²SCAN.", "The strongest bonds set the cubic forces' share, which says little of a loosely held atom.", "The carriers' medians are weighted by the heat that each mode carries, and that of the free path needn't be the product of the other two. These medians follow whichever modes still carry the heat, so more scattering can raise them.", "Branches are counted from the lowest at each wavevector.", "The phonons' mesh has 550 wavevectors, and a listed mode's share of the heat is that of all its equivalent wavevectors together. The modes nearest Γ also stand for the longer waves that the mesh misses, so their shares, and those of the lowest frequencies, depend on the mesh.", "Tunnelling between branches is in the conductivity, and is left out of the shares of the heat and of the medians.", "The crystal is taken as perfectly ordered, and any mixing of its elements on one kind of site, as in a solid solution, would usually lower the conductivity, and greatly if their masses differ widely.", "An element's sites are numbered in the order in which the structure lists them.", "Wavevectors q are in the reciprocal axes of the conventional cell.", "The remaining notes are on the crystal's structure and ground state.", "The gap in r²SCAN is typically 20 to 30% too narrow, by our tests."], "caution": "The crystal's structure or ground state is in some doubt; see the notes after the results.", "values": {"conductivity_W_per_m_K": 11, "conductivity_by_axis_W_per_m_K": {"a": 8.7, "b": 12, "c": 12}, "isotopically_pure_conductivity_W_per_m_K": 11, "conductivity_in_100_nm_grains_W_per_m_K": 6.2, "conductivity_by_axis_within_one_100_nm_grain_W_per_m_K": {"a": 4.9, "b": 7.2, "c": 6.4}, "frequency_below_which_heat_is_carried_in_100_nm_grains_cm-1": {"50%": 96, "90%": 255}, "percent_of_heat_by_the_lowest_three_branches_in_100_nm_grains": 58, "lattice_thermal_diffusivity_mm2_per_s": 5.0, "isochoric_heat_capacity_MJ_per_m3_K": 2.18, "heat_carriers": {"median_free_path_nm": 76, "median_speed_km_per_s": 3.5, "median_lifetime_ps": 18, "percent_of_heat_capacity_that_carries_half_the_heat": 0.71}, "frequency_below_which_heat_is_carried_cm-1": {"50%": 70, "90%": 205}, "percent_of_heat_by_frequency_cm-1": {"0 to 50": 33, "50 to 100": 39, "100 to 150": 13, "150 to 200": 4, "200 to 250": 5, "250 to 300": 2, "over 300": 4}, "percent_of_heat_by_branch": {"1": 31, "2": 25, "3": 19, "4": 5, "5": 4, "6": 1, "7 to 48": 16}, "modes_that_carry_the_most_heat": [{"branch": 2, "at": "q = (0, 0, 1/5)", "equivalent_wavevectors": 2, "frequency_cm-1": 27, "speed_km_per_s": 4.3, "lifetime_ps": 190, "percent_of_heat": 3.7}, {"branch": 1, "at": "q = (0, 1/11, 0)", "equivalent_wavevectors": 2, "frequency_cm-1": 20, "speed_km_per_s": 2.9, "lifetime_ps": 290, "percent_of_heat": 3.2}, {"branch": 2, "at": "q = (0, 1/11, 0)", "equivalent_wavevectors": 2, "frequency_cm-1": 32, "speed_km_per_s": 4.1, "lifetime_ps": 120, "percent_of_heat": 2.7}, {"branch": 3, "at": "q = (1/5, 0, 0)", "equivalent_wavevectors": 2, "frequency_cm-1": 50, "speed_km_per_s": 7.9, "lifetime_ps": 36, "percent_of_heat": 2.3}, {"branch": 3, "at": "q = (1/5, 1/11, 0)", "equivalent_wavevectors": 4, "frequency_cm-1": 70, "speed_km_per_s": 6.9, "lifetime_ps": 22, "percent_of_heat": 2.1}, {"branch": 3, "at": "q = (0, 1/11, 1/5)", "equivalent_wavevectors": 4, "frequency_cm-1": 75, "speed_km_per_s": 7.2, "lifetime_ps": 19, "percent_of_heat": 2.1}, {"branch": 3, "at": "q = (0, 1/11, 0)", "equivalent_wavevectors": 2, "frequency_cm-1": 57, "speed_km_per_s": 7.1, "lifetime_ps": 29, "percent_of_heat": 2.0}, {"branch": 1, "at": "q = (1/5, 0, 1/5)", "equivalent_wavevectors": 2, "frequency_cm-1": 31, "speed_km_per_s": 3.9, "lifetime_ps": 140, "percent_of_heat": 1.9}], "heat_capacity_weighted_anharmonic_linewidth_percent_of_frequency": 1.9, "cubic_forces_at_classical_thermal_displacements_percent_of_harmonic": 13, "four_phonon_percent_of_heat_carrying_phonons_scattering": 7, "tunnelling_percent_of_conductivity": 4}, "structure": {"cell": {"a": 10.695, "b": 4.01, "c": 10.71, "beta": 90.59}, "sites": [["Zr", "2a", 0, 0, 0], ["Zr", "2a", 0.0063, 0, 0.3839], ["Zr", "2a", 0.045, 0, 0.6924], ["Zr", "2a", 0.6716, 0, 0.193], ["Zr", "2a", 0.7194, 0, 0.5], ["Zr", "2a", 0.7266, 0, 0.8834], ["O", "2a", 0.1098, 0, 0.1952], ["O", "2a", 0.171, 0, 0.8634], ["O", "2a", 0.6166, 0, 0.7005], ["O", "2a", 0.8183, 0, 0.3289], ["O", "2a", 0.8206, 0, 0.0631], ["O", "2a", 0.9075, 0, 0.5561], ["N", "2a", 0.1601, 0, 0.5226], ["N", "2a", 0.565, 0, 0.3633], ["N", "2a", 0.5686, 0, 0.0188], ["N", "2a", 0.9092, 0, 0.8292]], "relaxed_in": "r²SCAN", "starting_structure": "a calculated one from the Materials Project"}, "ground_state": {"method": "r²SCAN", "program": "dft", "energy_above_hull_meV_per_atom": 37, "magnetic_order": "none"}, "notes_on_the_results": {"notes": ["The conductivity would be 8% higher without four-phonon scattering, and unchanged in the relaxation-time approximation.", "Our own correction for the longest sound waves, which phono3py's mesh samples poorly, gives 14% of the conductivity.", "The grains' walls are taken to scatter every phonon. The conductivity in grains includes 0.48 W/(m K) of tunnelling, which was calculated again with the walls' scattering added to the modes' widths. The values by axis within one grain include tunnelling.", "Tunnelling isn't calculated again for the mean values without four-phonon scattering and with one isotope of each element, but is held at 0.47 W/(m K).", "By the fitted force constants, the lowest optical mode at Γ is 110 cm⁻¹, moving the atoms mostly along b, with 77% of its kinetic energy on Zr (21% on Zr6 and 20% on Zr5) and 17% on O; and the lowest mode of the waves that double the cell, at the zone-boundary point q = (1, 0, 0), is 54 cm⁻¹, moving the atoms mostly along b, with 84% of its kinetic energy on Zr (16% on Zr3 and 15% on Zr4). A mode can be low because its atoms are heavy, so these shares needn't show which atom is held most loosely.", "A separate calculation of its harmonic spectrum, by frozen waves, found no imaginary mode at its own wavevectors.", "The remaining notes are on the crystal's structure and ground state.", "Another structure of this formula, one from the Materials Project in space group Cm too but with its atoms arranged differently, lies 34 meV per atom below the crystal."]}, "run_times": {"this_property": ["Drawing of randomly displaced supercells: 2 s on 4 vCPUs (AMD EPYC).", "r²SCAN single point, 24 runs: from 13 s (48 atoms, 3 k-points) to 26 s (48 atoms, 2×2×2 k-mesh) on 4 vCPUs (AMD EPYC), summing to 8.4 min.", "r²SCAN single point, 122 runs: from 8 s (80 atoms, 3 k-points) to 26 s (80 atoms, 12 k-points) on 16 vCPUs, summing to 25 min.", "r²SCAN DFPT permittivity and Born charges with their ground state (16 atoms, 48 k-points, further k-points of its own for the field's response): 22 s on 16 vCPUs (AMD EPYC).", "phono3py and FourPhonon, phonon Boltzmann transport with three-phonon scattering and randomly sampled four-phonon processes, after a fit of force constants to given forces (16 atoms, 550 three-phonon q-points): 10 min on 16 vCPUs (AMD EPYC).", "Together these used 10 vCPU-hours."]}}